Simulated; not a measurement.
{"formula": "Zr5Zn4Ga", "space_group": "P4/mmm", "property": "electric field gradients and quadrupole couplings", "method": {"name": "r²SCAN", "program": "dft", "known_error": "In our tests on 74 crystals, 83 quadrupole couplings of various elements lay typically 10% from the measured ones, and within 25% four times in five, though small ones can be far off."}, "notes": ["The gradients are for atoms at rest. Vzz is the tensor's principal value of largest size. A coupling is the size of eQVzz/h, for the isotope's tabulated quadrupole moment Q (Stone, IAEA, INDC(NDS)-0833, 2021). A site's number counts its element's sites in the structure's order."], "structure": {"cell": {"a": 3.293, "c": 17.006}, "sites": [["Zr", "1a", 0, 0, 0], ["Zr", "2g", 0, 0, 0.1975], ["Zr", "2g", 0, 0, 0.3967], ["Zn", "2h", 0.5, 0.5, 0.0985], ["Zn", "2h", 0.5, 0.5, 0.2943], ["Ga", "1d", 0.5, 0.5, 0.5]], "relaxed_in": "r²SCAN", "starting_structure": "a calculated one from the Alexandria database"}, "values": {"sites": {"Zr1": {"Vzz_1e21_V_per_m2": 0.2, "asymmetry": 0.0, "isotope": "91Zr", "quadrupole_coupling_size_MHz": 0.83, "highest_NQR_line_MHz": 0.249}, "Zr2": {"Vzz_1e21_V_per_m2": 0.62, "asymmetry": 0.0, "isotope": "91Zr", "quadrupole_coupling_size_MHz": 2.64, "highest_NQR_line_MHz": 0.791}, "Zr3": {"Vzz_1e21_V_per_m2": 0.3, "asymmetry": 0.0, "isotope": "91Zr", "quadrupole_coupling_size_MHz": 1.26, "highest_NQR_line_MHz": 0.377}, "Zn1": {"Vzz_1e21_V_per_m2": 0.45, "asymmetry": 0.0, "isotope": "67Zn", "quadrupole_coupling_size_MHz": 1.34, "highest_NQR_line_MHz": 0.402}, "Zn2": {"Vzz_1e21_V_per_m2": 1.01, "asymmetry": 0.0, "isotope": "67Zn", "quadrupole_coupling_size_MHz": 2.99, "highest_NQR_line_MHz": 0.896}, "Ga": {"Vzz_1e21_V_per_m2": -5.14, "asymmetry": 0.0, "Vzz_axis": "along c", "isotope": "69Ga", "quadrupole_coupling_size_MHz": 21.3, "highest_NQR_line_MHz": 10.6}}}, "ground_state": {"method": "r²SCAN", "program": "dft", "energy_above_hull_meV_per_atom": 52, "magnetic_order": "none"}, "notes_on_the_results": {"notes": ["By Löwdin's projections, Ga's p orbital along the axis of Vzz holds 0.96 electrons, and the two across it 0.78 each on average. These counts move charge from anions to cations, so they compare only between sites with like neighbours, and to about 0.03 electron. In our tests an imbalance of under 0.2 electron followed the gradient poorly.", "At Zr1, Zr2, Zr3, Zn1 and Zn2, a coarser mesh of k-points may change the gradient by up to a quarter, or by 0.04 × 10²¹ V/m² where it is small."]}, "run_times": {"this_property": ["r²SCAN single point with electric field gradients (10 atoms, 2,166 k-points): 17 s on 16 vCPUs (AMD EPYC).", "r²SCAN single point with electric field gradients (10 atoms, 1,024 k-points): 33 s on 4 vCPUs (AMD EPYC).", "r²SCAN single point (10 atoms, 484 k-points): 26 s on 4 vCPUs (AMD EPYC).", "Together these used 8.5 vCPU-minutes."]}}